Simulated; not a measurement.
{"formula": "Sc2FeRu2Rh3B2", "space_group": "Pbam", "property": "relaxed structure and formation energy", "method": {"name": "r²SCAN", "program": "dft", "known_error": "On magnetic metals in our tests, it missed measured formation enthalpies by 0.08 eV per atom and volumes by 2% on average. Its competing phases and elements may have used any of our builds. Put on one zero, their energies agreed within 0.13 meV per atom in nine of ten, but about one magnetic run in fifty ended in another state."}, "notes": ["A learned potential took the relaxation's first steps, and DFT finished it. No distortion of lower symmetry was looked for, except any that an order of spins or orbitals brings, so the crystal may be unstable against one.", "The hull is built from a list of measured and predicted phases of these elements, in the same method. Most of those were relaxed by a learned potential and then loosely by DFT, which in a few left the potential's cell as it was.", "In our tests the cohesive energies of 22 transition metals missed by 0.4 eV per atom on average, and a compound carries its elements' errors in proportion.", "The states at the Fermi level are averaged over about 0.1 eV.", "A label such as Rh1 counts that element's sites, in the structure's order.", "Our list of phases has no other structure of this formula, so none was compared.", "The relaxed crystal is itself among the listed phases, one from the Materials Project.", "r²SCAN puts the magnetic metals Cr, Fe and Co too low in energy beside many of their compounds, so one that has been made can seem unstable, most of all where that element is among its competing phases. In our tests, the formation energies of CoSb, Co₂P, Zr₂Co, HfCo₂, FeGe, FeSi and Cr₃Si lay about 0.1 to 0.2 eV per atom above measured ones, but those of Pt's alloys with Cr or Fe (CrPt₃, FePt, FePt₃ and Fe₃Pt) lay about as far below.", "r²SCAN can give a metal moments that are too large, or that the real one lacks, and can choose the wrong order."], "values": {"formation_energy_eV_per_atom": -0.7, "energy_above_hull_meV_per_atom": 21, "cohesive_energy_eV_per_atom": 6.1, "band_gap_eV": 0.0, "states_at_fermi_level_per_eV_per_atom": 0.35, "unenhanced_sommerfeld_coefficient_mJ_per_K2_per_mol_of_atoms": 0.83, "density_g_per_cm3": 8.65, "volume_Å3_per_atom": 13.02, "magnetic_order": "antiferromagnetic", "kind_of_order_is_decided_in_this_method": true, "net_moment_μB_per_formula_unit": 0.0, "dimensions_of_bonding": 3, "is_polar": false, "nearest_neighbours_Å": {"Ru–B": 2.14, "Rh–B": 2.2, "Fe–Ru": 2.59, "Sc–B": 2.6}, "neighbours": {"Sc": "3 B (1 at 2.60, 1 at 2.77 and 1 at 2.91 Å), 6 Rh (2 at 2.76, 2 at 2.83 and 2 at 2.93 Å), 4 Ru (2 at 2.82 and 2 at 2.91 Å) and 2 Sc at 3.02 Å", "Fe": "4 Ru at 2.59 Å and 4 Rh at 2.59 Å", "Ru": "2 B at 2.14 Å (90° apart), 2 Fe at 2.59 Å, 4 Rh at 2.74 to 2.99 Å, 4 Sc (2 at 2.82 and 2 at 2.91 Å) and 2 Ru at 3.02 Å", "Rh1": "4 B at 2.24 Å, 4 Rh (2 at 2.70 and 2 at 3.02 Å), 2 Ru at 2.74 Å and 4 Sc at 2.76 Å", "Rh2": "2 B at 2.20 Å (87° apart), 2 Fe at 2.59 Å, 3 Rh (1 at 2.70 and 2 at 3.02 Å), 3 Ru (1 at 2.81, 1 at 2.97 and 1 at 2.99 Å) and 4 Sc (2 at 2.83 and 2 at 2.93 Å)", "B": "2 Ru at 2.14 Å, 4 Rh (2 at 2.20 and 2 at 2.24 Å) and 3 Sc (1 at 2.60, 1 at 2.77 and 1 at 2.91 Å)"}, "shortest_distances_of_other_pairs_Å": {"Fe–Fe": 3.02, "Sc–Fe": 3.42}, "lowest_mixture_of_other_formulas": [{"formula": "Sc2FeRuRh4B2", "space_group": "P4/mbm", "share_of_atoms": 0.625, "formation_energy_eV_per_atom": -0.787, "structure_is_from": "the Materials Project"}, {"formula": "Sc2Ru5B4", "space_group": "Pbam", "share_of_atoms": 0.206, "formation_energy_eV_per_atom": -0.683, "structure_is_from": "the Materials Project"}, {"formula": "ScRh", "space_group": "Pm-3m", "share_of_atoms": 0.075, "formation_energy_eV_per_atom": -1.075, "structure_is_from": "the Materials Project"}, {"formula": "Fe3Rh", "space_group": "P4/mmm", "share_of_atoms": 0.05, "formation_energy_eV_per_atom": -0.165, "structure_is_from": "Alexandria"}, {"formula": "Ru", "share_of_atoms": 0.044}], "energy_above_that_mixture_meV_per_atom": 21}, "measured": ["Measured on Sc2FeRu2Rh3B2 (phase not stated): saturation moment per atom 0.3 μB (4 K, at 2 T)."], "structure": {"cell": {"a": 9.233, "b": 9.325, "c": 3.024}, "sites": [["Sc", "4g", 0.1756, 0.3236, 0], ["Fe", "2a", 0, 0, 0], ["Ru", "4h", 0.0699, 0.7853, 0.5], ["Rh", "2d", 0, 0.5, 0.5], ["Rh", "4h", 0.2165, 0.0706, 0.5], ["B", "4g", 0.121, 0.631, 0]], "relaxed_in": "r²SCAN", "before_relaxation": {"source": "a calculated one from the Materials Project", "space_group": "Pbam", "cell": {"a": 9.341, "b": 9.402, "c": 3.045}, "sites": [["Sc", "4g", 0.175, 0.3232, 0], ["Fe", "2a", 0, 0, 0], ["Ru", "4h", 0.0697, 0.7856, 0.5], ["Rh", "2d", 0, 0.5, 0.5], ["Rh", "4h", 0.2157, 0.0695, 0.5], ["B", "4g", 0.1215, 0.6302, 0]]}}, "notes_on_the_results": {"notes": ["The formation energy is relative to hcp Sc (ferromagnetic in r²SCAN, unlike the real metal; the moments lower that metal by about 40 meV per Sc atom), ferromagnetic bcc Fe, hcp Ru, fcc Rh and α-rhombohedral B."]}, "run_times": {"relaxation_and_ground_state": ["The learned potential PET-OMat, first guess at the structure, which DFT may not use (20 atoms): 10 s on 4 vCPUs (AMD EPYC).", "r²SCAN single point, 13 runs: from 9 s (20 atoms, 162 k-points, light settings) to 4.1 min (40 atoms, 120 k-points, spin-polarised, light settings) on 4 vCPUs, summing to 17 min.", "r²SCAN single point, 3 runs (spin-polarised, light settings): from 23 s (40 atoms, 90 k-points) to 71 s (80 atoms, 45 k-points) on 16 vCPUs (AMD EPYC), summing to 2.7 min.", "r²SCAN single point (80 atoms, 54 k-points, spin-polarised, light settings): 6 s on one H100 GPU.", "r²SCAN relaxation, 2 runs (20 atoms, 144 k-points, spin-polarised, 5 steps): 18 to 30 s each on 16 vCPUs (AMD EPYC).", "r²SCAN single point with band energies (20 atoms, 352 k-points, bands at 244 k-points, spin-polarised): 5 s on one H100 GPU.", "Together these used 2.1 vCPU-hours and 11 s of an H100."]}}